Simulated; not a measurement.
{"formula": "RbKGeSeS2", "space_group": "C2/m", "property": "orbital make-up of the electronic states", "method": {"name": "r²SCAN+rVV10, with Löwdin's projections of the states", "program": "our DFT code", "known_error": "In our tests on 61 crystals, our DFT code and VASP agreed within 0.05 eV on a centre and 1 point on a share nine times in ten, but another choice of orbitals often changes a share by 10 to 60% of itself, and typically moves a centre by 0.1 eV, or by 0.3 for an early metal's d and 0.7 for a metal's p."}, "notes": ["Our DFT code projects the states on free atoms' orbitals, made orthogonal by Löwdin's method, and our own script averages over energy, so counts and shares are approximate.", "A shell's centre is the mean energy of the middle 80% of its filled states, over all its element's atoms, and its marks are the means around their 10% and 90% points. Its count includes its share of the bonds, so a formally empty shell has one too.", "Energies are from the valence-band top, and states are counted down to −17 eV. A shell may have gaps between its marks, so its centre is a mean and needn't be a level. Weight in a distant band can pull a mark far out, and the centre too.", "The shares of the highest filled and the lowest empty state are means over any states that are degenerate with them. Those within 0.3 eV can differ, since a flatter band nearby can outweigh that state.", "The rest of the states lies in shells that aren't named, such as most elements' outer s, or in no orbital, as between the atoms. Most metals' empty p shells aren't projected on, so their neighbours' counts and shares take in part of that weight.", "These states are calculated without spin–orbit coupling, which would split Rb 4p and Se 4p.", "The remaining notes are on the crystal's structure and ground state.", "The gap in r²SCAN+rVV10 is typically 20 to 30% too narrow, by our tests."], "structure": {"cell": {"a": 13.592, "b": 6.854, "c": 9.684, "beta": 126.88}, "sites": [["Rb", "4i", 0.1873, 0, 0.8074], ["K", "4i", 0.4126, 0, 0.641], ["Ge", "4i", 0.1217, 0, 0.1884], ["Se", "4i", 0.3098, 0, 0.2391], ["S", "4g", 0, 0.2459, 0], ["S", "4i", 0.1195, 0, 0.409]], "relaxed_in": "r²SCAN+rVV10", "starting_structure": "a calculated one from the Open Quantum Materials Database"}, "values": {"filled_shells": {"Rb 4p": {"electrons_per_atom": 6.0, "centre_eV": -10.03, "lower_mark_eV": -10.1, "upper_mark_eV": -9.9}, "K 3p": {"electrons_per_atom": 6.0, "centre_eV": -12.92, "lower_mark_eV": -13.1, "upper_mark_eV": -12.6}, "Ge 4s": {"electrons_per_atom": 1.2, "centre_eV": -9.52, "lower_mark_eV": -14.2, "upper_mark_eV": -6.3}, "Ge 4p": {"electrons_per_atom": 2.2, "centre_eV": null, "lower_mark_eV": null, "upper_mark_eV": -2.4}, "Se 4p": {"electrons_per_atom": 4.9, "centre_eV": -1.0, "lower_mark_eV": -3.7, "upper_mark_eV": -0.2}, "S 3p": {"electrons_per_atom": 4.8, "centre_eV": -1.77, "lower_mark_eV": -4.9, "upper_mark_eV": -0.4}}, "shares_within_0.3_eV_of_the_valence_band_top_percent": {"Se 4p": 60, "S 3p": 38, "the rest": 2}, "shares_within_0.3_eV_of_the_conduction_band_bottom_percent": {"S 3p": 33, "Ge 4s": 29, "Se 4p": 10, "Ge 4p": 10, "the rest": 18}, "shares_of_the_highest_filled_state_percent": {"Se 4p": 66, "S 3p": 33, "the rest": 2}, "shares_of_the_lowest_empty_state_percent": {"S 3p": 31, "Ge 4s": 29, "Ge 4p": 11, "Se 4p": 7, "the rest": 23}}, "ground_state": {"method": "r²SCAN+rVV10", "program": "our DFT code", "energy_above_hull_meV_per_atom": 5, "magnetic_order": "none"}, "notes_on_the_results": {"notes": ["Part of Ge 4p lies far down, among the s bands, which pull its lower mark down to −12.3 eV, and can pull its centre too, which comes out at −5.71 eV, so neither is given as a value.", "The highest energy at which Rb 4p holds most of the states is −9.89 eV, and the next band begins 2.55 eV above that. The highest energy at which K 3p holds most of the states is −12.79 eV, and the next band begins 0.25 eV above that."]}, "run_times": {"this_property": ["Our DFT code, r²SCAN+rVV10 single point with density of states (12 atoms, 5×5×5 k-mesh, 10×10×10 k-mesh for the density of states): 70 s on 16 vCPUs (Intel Xeon)."]}}